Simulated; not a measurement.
{"formula": "Li2CrO2", "space_group": "Immm", "property": "relaxed structure and formation energy", "method": {"name": "r²SCAN+U (U = 1 eV on Cr)", "program": "dft", "known_error": "On oxides and halides with a U in our tests, it missed measured formation enthalpies by 0.03 eV per atom and volumes by 1% on average. Its competing phases and elements may have used any of our builds. Put on one zero, their energies agreed within 0.13 meV per atom in nine of ten, but about one magnetic run in fifty ended in another state."}, "notes": ["A learned potential took the relaxation's first steps, and DFT finished it. No distortion of lower symmetry was looked for, except any that an order of spins or orbitals brings, so the crystal may be unstable against one.", "The hull is built from a list of measured and predicted phases of these elements, in the same method. Most of those were relaxed by a learned potential and then loosely by DFT, which in a few left the potential's cell as it was.", "The energies of the metals with a U, and of O₂, F₂ and Cl₂, each have a shift that is fitted to measured formation enthalpies.", "The formation energy is relative to bcc Li, Cr's fitted energy and O₂'s fitted energy.", "The relaxed crystal is itself among the listed phases, one from the Materials Project.", "Its gap is called direct or indirect in the zone of the magnetic cell, which is twice as large as the crystal's primitive cell and folds its bands.", "In our tests on oxides, the gap in r²SCAN with a U missed measured ones by 0.5 eV on average, and was about as often too wide as too narrow.", "r²SCAN+U can choose the wrong magnetic order, or give one to a crystal that really has none."], "caution": "Some of these results are doubtful; see the notes after them.", "values": {"formation_energy_eV_per_atom": -2.041, "energy_above_hull_meV_per_atom": 57, "band_gap_eV": 2.36, "gap_is_direct": false, "least_direct_gap_eV": 2.45, "density_g_per_cm3": 3.24, "volume_Å3_per_atom": 10.05, "magnetic_order": "antiferromagnetic", "kind_of_order_is_decided_in_this_method": true, "net_moment_μB_per_formula_unit": 0.0, "dimensions_of_bonding": 3, "is_polar": false, "nearest_neighbours_Å": {"Li–O": 1.93, "Cr–O": 2.01}, "neighbours": {"Li": "4 O (2 at 1.93 and 2 at 1.97 Å) [LiO₄, with angles of 95, 104 and 139°]", "Cr": "4 O at 2.01 Å [CrO₄ square]", "O": "4 Li (2 at 1.93 and 2 at 1.97 Å) and 2 Cr at 2.01 Å"}, "shortest_distances_of_other_pairs_Å": {"Li–Li": 2.41, "Li–Cr": 2.73, "Cr–Cr": 2.9}, "lowest_mixture_of_other_formulas": [{"formula": "LiCrO2", "space_group": "R-3m", "share_of_atoms": 0.533, "formation_energy_eV_per_atom": -2.41, "structure_is_from": "the Materials Project"}, {"formula": "Li2O", "space_group": "Fm-3m", "share_of_atoms": 0.4, "formation_energy_eV_per_atom": -2.031, "structure_is_from": "the Materials Project"}, {"formula": "Cr", "share_of_atoms": 0.067}], "energy_above_that_mixture_meV_per_atom": 57}, "structure": {"cell": {"a": 2.895, "b": 3.617, "c": 9.594}, "sites": [["Li", "4i", 0, 0, 0.2844], ["Cr", "2a", 0, 0, 0], ["O", "4j", 0.5, 0, 0.1449]], "relaxed_in": "r²SCAN+U (U = 1 eV on Cr)", "before_relaxation": {"source": "a calculated one from the Materials Project", "space_group": "C2/m", "cell": {"a": 4.735, "b": 9.766, "c": 4.73, "beta": 102.18}, "sites": [["Li", "8j", 0.2495, 0.2165, 0.2507], ["Cr", "4i", 0.2449, 0, 0.7593], ["O", "4g", 0, 0.3543, 0], ["O", "4h", 0, 0.1436, 0.5]]}}, "notes_on_the_results": {"notes": ["The crystal's relaxation began in space group C2/m with 10 atoms in the primitive cell, and ended within 0.03 Å of the higher symmetry of space group Immm.", "Through its 4 O, Li shares edges with 4 Li and 1 Cr, and corners with 4 Li (Li–O–Li 95 to 139°) and 6 Cr. Through its 4 O, Cr shares edges with 2 Li and 2 Cr, and corners with 12 Li.", "Learned potentials relaxed some other structures of this formula and put them higher, and DFT didn't calculate them, so one may still be lower.", "The lowest calculated mixture of competing phases rests on the fitted energy of Cr, with which that metal's compounds are usually off by 0.1 eV for each of its atoms, and seldom by over 0.3. Alloys and other metal-rich compounds of Cr are left out in r²SCAN+U, and one of them might lower the mixture.", "Occupations of the d shells' natural orbitals, out of 1 for each spin, with U = 1 eV on Cr: Cr, majority 0.99 × 2, 0.98, 0.84, 0.29 and minority 0.21, 0.09, 0.07 × 2, 0.06.", "The electrons with a U may settle in several states, and this is the lowest that a search found in this cell."]}, "run_times": {"relaxation_and_ground_state": ["The learned potential PET-OMat, first guess at the structure, which DFT may not use (10 atoms): 9 s on 4 vCPUs (Intel Xeon).", "r²SCAN+U single point, 8 runs (10 atoms, spin-polarised): from 7 s (60 k-points, light settings) to 29 s (192 k-points, light settings) on 4 vCPUs (Intel Xeon), summing to 2.2 min.", "r²SCAN+U single point, 12 runs (spin-polarised): from 7 s (20 atoms, 96 k-points, light settings) to 27 s (40 atoms, 60 k-points, light settings) on 16 vCPUs (Intel Xeon), summing to 3.0 min.", "r²SCAN+U search for the lowest filling of the orbitals, 2 runs (10 atoms, spin-polarised, light settings): 6 s (30 k-points) and 19 s (3×3×3 k-mesh) on 4 vCPUs (Intel Xeon).", "r²SCAN+U relaxation, 4 runs (spin-polarised): from 18 s (10 atoms, 96 k-points, 10 steps) to 27 s (20 atoms, 48 k-points, 8 steps) on 16 vCPUs, summing to 91 s.", "r²SCAN+U single point (10 atoms, 192 k-points, light settings): 15 s on 4 vCPUs (Intel Xeon).", "r²SCAN+U single point with band energies, 3 runs (10 atoms, 360 k-points, spin-polarised): from 12 s (bands at 59 k-points) to 13 s (bands at 195 k-points) on 16 vCPUs (Intel Xeon), summing to 37 s.", "Together these used 94 vCPU-minutes."]}}